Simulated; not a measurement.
{"formula": "CaEu2Al2Ge4", "space_group": "C2/m", "property": "orbital make-up of the electronic states", "method": {"name": "r²SCAN, with Löwdin's projections of the states", "program": "our DFT code", "known_error": "In our tests on 61 crystals, our DFT code and VASP agreed within 0.05 eV on a centre and 1 point on a share nine times in ten, but another choice of orbitals often changes a share by 10 to 60% of itself, and typically moves a centre by 0.1 eV, or by 0.3 for an early metal's d and 0.7 for a metal's p."}, "notes": ["Our DFT code projects the states on free atoms' orbitals, made orthogonal by Löwdin's method, and our own script averages over energy, so counts and shares are approximate.", "A shell's centre is the mean energy of the middle 80% of its filled states, over all its element's atoms, and its marks are the means around their 10% and 90% points. Its count includes its share of the bonds, so a formally empty shell has one too.", "Energies are from the Fermi level, and states are counted down to −12 eV, or −17 for Eu 5d, Al 3p, Ge 4s and Ge 4p. A shell may have gaps between its marks, so its centre is a mean and needn't be a level. Weight in a distant band can pull a mark far out, and the centre too.", "Densities of states are of both spins, and are converged to about 5%, except beside narrow peaks and in dips. Those at the Fermi level are averaged over about 0.1 eV, so beside a steep edge they take in its tail.", "The rest of the states lies in shells that aren't named, such as most elements' outer s, or in no orbital, as between the atoms. Most metals' empty p shells aren't projected on, so their neighbours' counts and shares take in part of that weight.", "The empty d shell of Ca is projected on for the shares, and not for the counts.", "The d shells of Ca and Eu are wide enough to take in part of the neighbours' states, so their weight in the filled states and at the Fermi level can be too high.", "These states are calculated without spin–orbit coupling, which would split Eu 4f.", "The remaining notes are on the crystal's structure and ground state.", "r²SCAN puts Eu's filled 4f levels too high, which narrows the gap of a compound of divalent Eu or closes it, and its volume can be 5% too small.", "r²SCAN can choose the wrong magnetic order in a metal."], "caution": "Some of these results are doubtful; see the notes after them.", "structure": {"cell": {"a": 12.176, "b": 4.139, "c": 8.689, "beta": 110.82}, "sites": [["Ca", "2a", 0, 0, 0], ["Eu", "4i", 0.3932, 0, 0.314], ["Al", "4i", 0.296, 0, 0.6481], ["Ge", "4i", 0.1, 0, 0.3858], ["Ge", "4i", 0.29, 0, 0.9451]], "relaxed_in": "r²SCAN", "starting_structure": "a calculated one from the Open Quantum Materials Database"}, "values": {"filled_shells": {"Eu 5d": {"electrons_per_atom": 1.8, "centre_eV": -3.3, "lower_mark_eV": -9.2, "upper_mark_eV": -0.6}, "Eu 4f": {"electrons_per_atom": 6.9, "centre_eV": -0.31, "lower_mark_eV": -0.5, "upper_mark_eV": -0.2}, "Al 3p": {"electrons_per_atom": 1.9, "centre_eV": -4.42, "lower_mark_eV": -9.5, "upper_mark_eV": -1.5}, "Ge 4s": {"electrons_per_atom": 1.3, "centre_eV": -8.69, "lower_mark_eV": -10.7, "upper_mark_eV": -4.0}, "Ge 4p": {"electrons_per_atom": 3.1, "centre_eV": -2.74, "lower_mark_eV": -5.9, "upper_mark_eV": -1.0}}, "states_at_the_fermi_level_per_eV_per_atom": 0.15, "mean_states_per_eV_per_atom_in_ranges_from_the_fermi_level": {"−1.5 to 0 eV": 1.36, "−0.3 to 0 eV": 2.52, "0 to 0.3 eV": 0.092, "0 to 1.5 eV": 0.38}, "shares_at_the_fermi_level_percent": {"Eu 4f": 66, "Ge 4p": 17, "Eu 5d": 11, "Ca 3d": 2, "Al 3p": 2, "Ge 4s": 1, "the rest": 2}, "states_at_the_fermi_level_per_eV_per_atom_of_its_element": {"Ca 3d": 0.031, "Eu 5d": 0.072, "Eu 4f": 0.45, "Al 3p": 0.012, "Ge 4s": 0.003, "Ge 4p": 0.056}}, "ground_state": {"method": "r²SCAN", "program": "our DFT code", "energy_above_hull_meV_per_atom": 16, "magnetic_order": "ferromagnetic"}, "notes_on_the_results": {"notes": ["Averaged over about 0.1 eV, the curve that gives the ranges' means has 0.260 at its own Fermi level, so the figures at the Fermi level depend much on how the states are smeared and sampled.", "Within 1.5 eV of the Fermi level the density of states, per eV and atom and averaged over about 0.1 eV, is highest (5.59) at −0.30 eV. It stays above half of that from −0.42 to −0.18 eV. Within 1.5 eV of the Fermi level it is lowest (0.087) at +0.15 eV."]}, "run_times": {"this_property": ["Our DFT code, r²SCAN single point with density of states, 2 runs (9 atoms, 405 k-points, 2,312-point k-mesh for the density of states, spin-polarised): 2.6 to 2.9 min each on 16 vCPUs (Intel Xeon).", "Of these, the runs added for the analysis of the shells (methods run: r²SCAN) used 42 vCPU-minutes.", "Of these, the runs added for the analysis of the Fermi level (methods run: r²SCAN) used 47 vCPU-minutes.", "A calculation may also rest on runs that weren't added for it."]}}